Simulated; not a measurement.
{"formula": "Pd4PtSn", "space_group": "Cmmm", "property": "optical response and colour of a metal", "method": {"name": "r²SCAN", "program": "dft", "known_error": "In our tests on 21 metals, its reflectance near 633 nm missed the measured one by 4 percentage points in the median, but by 19 to 28 in copper, TiN and AuAl₂, and in an earlier test by 38 in VN."}, "notes": ["The spectrum is that of independent particles, without local fields or spin–orbit coupling. The free electrons' damping isn't calculated, but taken as 0.1 eV. The transitions between bands are smeared by 0.1 eV, and their lifetimes, which would smooth peaks and dips, are left out.", "A reflectance is a flat surface's at normal incidence, and the colour is that of its mirror reflection in daylight. They and ε are means over polarisations. The film is free-standing and has that mean ε, and the sunlight is AM1.5G. The sphere is far smaller than the wavelength, and a value for a range is a mean over photon energy.", "The lowest plasmon is taken as the first energy at which ε₁ rises through zero with an ε₂ under 2, or under 5 if that zero is sharp. The strongest peak of energy loss can lie far higher. Over 8 eV ε₁ often grazes zero, so the plasmon can be many eV wide, and another zero could have counted. Its energy hasn't been tested against measurement."], "structure": {"cell": {"a": 4.062, "b": 11.422, "c": 4.062}, "sites": [["Pd", "4i", 0, 0.3328, 0], ["Pd", "4j", 0, 0.1661, 0.5], ["Pt", "2a", 0, 0, 0], ["Sn", "2c", 0.5, 0, 0.5]], "relaxed_in": "r²SCAN", "starting_structure": "a calculated one from the Alexandria database"}, "values": {"unscreened_plasma_energy_of_free_electrons_eV": 4.49, "least_unscreened_plasma_energy_over_polarisations_eV": 3.33, "polarisation_of_plasmon_and_onset": "along a", "lowest_plasmon_eV": 21.55, "interband_onset_eV": null, "reflectance_percent": {"450 nm": 57, "550 nm": 60, "633 nm": 63, "650 nm": 64}, "permittivity_at_633_nm": {"ε1": -8.8, "ε2": 21}, "interband_ε2": {"0.5 eV": 89, "0.75 eV": 50, "1 eV": 44, "1.25 eV": 39, "1.5 eV": 30, "2 eV": 20, "3 eV": 12, "5 eV": 5.6}, "plasmonic_quality_−ε1/ε2_at_633_nm": 0.42, "colour_CIELAB": {"L*": 82, "a*": 2, "b*": 3, "C*": 3}, "sunlight_absorbed_by_an_opaque_piece_percent": 35, "daylight_through_a_10_nm_film_percent": 23, "width_of_hyperbolic_range_eV": 0.0, "absorption_of_a_small_sphere_in_water_um2_per_um3": {"400 to 700 nm": 17, "700 to 1350 nm": 4.1}, "mean_interband_ε2_from_800_to_2500_nm": 46}, "ground_state": {"method": "r²SCAN", "program": "dft", "energy_above_hull_meV_per_atom": 33, "magnetic_order": "none"}, "notes_on_the_results": {"notes": ["The free electrons' plasma energy is 4.49 eV (5.3 along a, 4.7 along b and 3.3 along c). The plasmon is given for light polarised along a, where the crystal conducts best. That polarisation's ε₁ first rises through zero at 4.97 eV, but with an ε₂ of 5.8 that is too damped to count as a plasmon. The lowest zero that is sharp, or has little loss, is the plasmon at 21.55 eV.", "For light polarised along a, the ε₂ of the transitions between bands is already over 1 at 0.3 eV, the lowest energy that is looked at, so no onset is given. A clear window, in which it stays under 1 just above the plasmon, is looked for only where the plasmon lies under 5 eV.", "At 633 nm, depending on the polarisation, it reflects 59% along a, 69% along b and 62% along c, a contrast of 10 points.", "The absorption of a small sphere of it in water has no strong, clear peak between 0.5 and 5 eV, but rises to 67 μm² per μm³ by 5 eV. The sphere's plasmon needs ε₁ near −3.5 and a small ε₂.", "From 7.16 eV to 7.72 eV, ε₁ is negative for one polarisation and positive for another, and that is the widest of several such stretches. But to count as hyperbolic it has to be larger in size than ε₂ in both, and no such range is 0.05 eV wide. Within that stretch it comes nearest at 7.59 eV, where ε is −0.21 + 3.5i along a, 0.22 + 3.6i along b and −0.07 + 3.8i along c."]}, "run_times": {"this_property": ["r²SCAN single point with independent-particle optics (6 atoms, 648 k-points, 324-point k-mesh for the optics, 107 bands, k·p interpolation between the k-points): 87 s on 4 vCPUs (AMD EPYC)."]}}